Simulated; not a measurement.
{"formula": "Mn2AuSe4", "space_group": "C2/m", "property": "relaxed structure and formation energy", "method": {"name": "r²SCAN", "program": "dft", "known_error": "On magnetic metals in our tests, it missed measured formation enthalpies by 0.08 eV per atom and volumes by 2% on average. Its competing phases and elements may have used any of our builds. Put on one zero, their energies agreed within 0.13 meV per atom in nine of ten, but about one magnetic run in fifty ended in another state."}, "notes": ["A learned potential took the relaxation's first steps, and DFT finished it. No distortion of lower symmetry was looked for, except any that an order of spins or orbitals brings, so the crystal may be unstable against one.", "The values with spin–orbit coupling rest on a further run, with no atom moved and the spins started along c. All the others leave it out.", "The hull is built from a list of measured and predicted phases of these elements, in the same method. Most of those were relaxed by a learned potential and then loosely by DFT, which in a few left the potential's cell as it was.", "In our tests the cohesive energies of 22 transition metals missed by 0.4 eV per atom on average, and a compound carries its elements' errors in proportion.", "The states at the Fermi level are averaged over about 0.1 eV.", "A label such as Se1 counts that element's sites, in the structure's order.", "Our list of phases has no other structure of this formula, so none was compared.", "Without a U, r²SCAN can turn an insulating sulfide or selenide with moments into a metal, as r²SCAN did GaV₄S₈ in our tests, though most such metals had no gap in HSE06 either.", "r²SCAN can give a metal moments that are too large, or that the real one lacks, and can choose the wrong order."], "structure": {"cell": {"a": 15.187, "b": 3.616, "c": 6.444, "beta": 106.14}, "sites": [["Mn", "4i", 0.2478, 0, 0.7263], ["Au", "2a", 0, 0, 0], ["Se", "4i", 0.1613, 0, 0.03], ["Se", "4i", 0.351, 0, 0.4824]], "relaxed_in": "r²SCAN", "before_relaxation": {"source": "a calculated one from the Alexandria database", "space_group": "C2/m", "cell": {"a": 14.984, "b": 3.377, "c": 5.786, "beta": 101.43}, "sites": [["Mn", "4i", 0.2464, 0, 0.6858], ["Au", "2a", 0, 0, 0], ["Se", "4i", 0.1678, 0, 0.0429], ["Se", "4i", 0.3626, 0, 0.4755]]}}, "values": {"formation_energy_eV_per_atom": -0.536, "energy_above_hull_meV_per_atom": 59, "cohesive_energy_eV_per_atom": 3.39, "band_gap_eV": 0.0, "states_at_fermi_level_per_eV_per_atom": 0.29, "unenhanced_sommerfeld_coefficient_mJ_per_K2_per_mol_of_atoms": 0.68, "density_g_per_cm3": 6.08, "volume_Å3_per_atom": 24.28, "magnetic_order": "ferromagnetic", "kind_of_order_is_decided_in_this_method": true, "net_moment_μB_per_formula_unit": 7.0, "formation_energy_with_spin_orbit_eV_per_atom": -0.529, "band_gap_with_spin_orbit_eV": 0.0, "states_at_fermi_level_with_spin_orbit_per_eV_per_atom": 0.29, "dimensions_of_bonding": 3, "is_polar": false, "nearest_neighbours_Å": {"Au–Se": 2.4, "Mn–Se": 2.49}, "neighbours": {"Mn": "6 Se at 2.49 to 2.64 Å [MnSe₆ octahedron, angles 81 to 93°]", "Au": "2 Se at 2.40 Å (180° apart)", "Se1": "1 Au at 2.40 Å and 3 Mn (2 at 2.54 and 1 at 2.64 Å)", "Se2": "3 Mn (2 at 2.49 and 1 at 2.51 Å)"}, "shortest_distances_of_other_pairs_Å": {"Mn–Mn": 3.45, "Au–Au": 3.62}, "lowest_mixture_of_other_formulas": [{"formula": "MnSe2", "space_group": "P-3m1", "share_of_atoms": 0.429, "formation_energy_eV_per_atom": -0.675, "structure_is_by_analogy": true}, {"formula": "AuSe", "space_group": "C2/m", "share_of_atoms": 0.286, "formation_energy_eV_per_atom": -0.132, "structure_is_from": "the Materials Project"}, {"formula": "MnSe", "space_group": "F-43m", "share_of_atoms": 0.286, "formation_energy_eV_per_atom": -0.94, "structure_is_from": "the Materials Project"}], "energy_above_that_mixture_meV_per_atom": 59}, "notes_on_the_results": {"notes": ["Through its 6 Se, Mn shares edges with 6 Mn. That count leaves out Au.", "The formation energy is relative to antiferromagnetic δ-Mn (lower in r²SCAN than its usual form), fcc Au and trigonal Se.", "The MnSe₂ in the mixture lies 46 meV per atom below a measured form, which is in space group Pa-3 (COD 1010097).", "The MnSe in the mixture lies 40 meV per atom below its usual form, which is in space group Fm-3m (COD 1541251).", "Its electrons could fill whole bands, but these overlap the next by at least 0.90 eV."]}, "run_times": {"relaxation_and_ground_state": ["The learned potential PET-OMat, first guess at the structure, which DFT may not use (7 atoms): 10 s on 4 vCPUs (AMD EPYC).", "r²SCAN single point (7 atoms, 80 k-points, spin-polarised): 22 s on 4 vCPUs (Intel Xeon).", "r²SCAN single point, 23 runs (spin-polarised): from 5 s (7 atoms, 384 k-points, light settings) to 57 s (14 atoms, 144 k-points, light settings) on 16 vCPUs, summing to 9.9 min.", "r²SCAN relaxation, 4 runs (spin-polarised): from 7 s (7 atoms, 240 k-points, 3 steps) to 88 s (14 atoms, 320 k-points, 5 steps) on 16 vCPUs, summing to 3.5 min.", "r²SCAN single point with band energies, 2 runs (7 atoms, 640 k-points, spin-polarised): 23 s (bands at 13 k-points) and 36 s (bands at 372 k-points) on 16 vCPUs (Intel Xeon).", "r²SCAN single point with density of states (7 atoms, 135 k-points, 1,080-point k-mesh for the density of states, spin-polarised): 7 s on 16 vCPUs (AMD EPYC).", "r²SCAN+SOC single point with density of states (7 atoms, 135 k-points, 1,080-point k-mesh for the density of states): 26 s on 16 vCPUs (AMD EPYC).", "Together these used 4.0 vCPU-hours."]}}